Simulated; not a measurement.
{"formula": "YBi2O4Br", "space_group": "P4/mmm", "property": "phonon spectrum", "method": {"name": "harmonic phonons by finite displacements in r²SCAN", "program": "The DFT code for the forces and phonopy 4.13 for the interpolation, with our own scripts for the force constants and sums", "known_error": "In our tests of r²SCAN on insulators without moments, the highest optical frequency at Γ, without any longitudinal shift, was typically 1.3% from the measured one (91 crystals) and the entropy at 298 K 1.2% (62), with nine in ten within about 6 and 4%, but one soft polar mode was 30% too low."}, "notes": ["The force constants are from frozen waves at 7 distinct wavevectors, on a superlattice that is at least 10 Å across.", "The LO–TO splitting is from Born charges and ε∞ found by perturbation theory with r²SCAN.", "The sums over the modes are given whether or not the crystal survives to each temperature, and leave out anharmonicity and thermal expansion.", "An instability between the calculated wavevectors could be missed, as could a weak one to a uniform strain.", "The Debye temperature is that of a Debye spectrum with the same mean frequency, and can lie far from the usual one, which rests on the sound waves.", "The dispersion's lines are in the reciprocal axes of the conventional cell, and run from Γ up to the wave that doubles the primitive cell. A point with * is interpolated, which is least sure for the lowest branches, and can make a real mode imaginary. At ζ = 0 the longitudinal modes have their shift for that direction.", "The vibrations are calculated without spin–orbit coupling, which can shift them with such heavy atoms.", "The remaining notes are on the crystal's structure and ground state.", "The gap in r²SCAN is typically 20 to 30% too narrow, by our tests.", "With spin–orbit coupling a gap in r²SCAN is usually too narrow, so it needn't be nearer the real one than the gap without."], "structure": {"cell": {"a": 3.879, "c": 9.26}, "sites": [["Y", "1a", 0, 0, 0], ["Bi", "2h", 0.5, 0.5, 0.2679], ["O", "4i", 0, 0.5, 0.1488], ["Br", "1b", 0, 0, 0.5]], "relaxed_in": "r²SCAN", "starting_structure": "a measured one from the Crystallography Open Database"}, "values": {"has_imaginary_modes": false, "highest_frequency_cm-1": 581, "optical_frequencies_at_gamma_cm-1": [58, 58, 70, 70, 81, 123, 132, 132, 238, 271, 271, 277, 277, 310, 422, 429, 460, 460, 462, 462, 543], "frequencies_at_zone_boundary_cm-1": {"Z": [24, 24, 43, 50, 50, 71, 71, 91, 132, 132, 134, 240, 270, 270, 278, 278, 311, 429, 459, 459, 462, 462, 540, 543], "X": [70, 71, 73, 75, 84, 93, 100, 100, 138, 146, 197, 215, 250, 373, 377, 385, 388, 397, 400, 420, 446, 489, 497, 517], "R": [70, 70, 73, 76, 90, 92, 93, 108, 136, 138, 200, 215, 251, 373, 379, 382, 389, 397, 399, 419, 449, 484, 496, 521], "M": [80, 100, 100, 108, 108, 113, 127, 136, 136, 152, 186, 222, 222, 228, 259, 266, 283, 283, 391, 391, 466, 537, 552, 581], "A": [81, 99, 99, 109, 109, 119, 121, 136, 136, 152, 186, 222, 222, 228, 259, 266, 283, 283, 391, 391, 469, 536, 560, 574]}, "dispersion_cm-1": {"(ζ, 0, 0)": {"ζ = 0": [0, 0, 0, 58, 58, 69, 81, 85, 123, 132, 135, 238, 271, 271, 277, 310, 417, 422, 429, 460, 460, 462, 542, 543], "ζ = 1/8*": [20, 32, 49, 62, 69, 70, 81, 90, 117, 133, 152, 225, 282, 283, 286, 315, 415, 418, 423, 457, 459, 467, 533, 545], "ζ = 1/4*": [45, 56, 68, 72, 75, 83, 93, 98, 120, 135, 181, 209, 272, 312, 312, 340, 403, 412, 423, 446, 451, 480, 520, 537], "ζ = 3/8*": [67, 69, 70, 73, 76, 95, 97, 102, 137, 137, 200, 206, 257, 349, 352, 363, 393, 403, 425, 435, 436, 487, 506, 523], "ζ = 1/2": [70, 71, 73, 75, 84, 93, 100, 100, 138, 146, 197, 215, 250, 373, 377, 385, 388, 397, 400, 420, 446, 489, 497, 517]}, "(ζ, ζ, 0)": {"ζ = 0": [0, 0, 0, 58, 58, 69, 81, 85, 123, 132, 135, 238, 271, 271, 277, 310, 417, 422, 429, 460, 460, 462, 542, 543], "ζ = 1/8*": [29, 34, 66, 72, 73, 76, 80, 97, 112, 148, 152, 220, 253, 270, 307, 323, 412, 415, 429, 446, 455, 480, 529, 549], "ζ = 1/4*": [66, 68, 75, 87, 88, 93, 99, 105, 117, 183, 186, 199, 225, 257, 284, 335, 374, 397, 430, 432, 437, 520, 521, 557], "ζ = 3/8*": [78, 94, 96, 99, 99, 107, 112, 122, 122, 175, 212, 213, 216, 237, 256, 302, 305, 322, 404, 410, 457, 531, 546, 572], "ζ = 1/2": [80, 100, 100, 108, 108, 113, 127, 136, 136, 152, 186, 222, 222, 228, 259, 266, 283, 283, 391, 391, 466, 537, 552, 581]}, "(0, 0, ζ)": {"ζ = 0": [0, 0, 0, 58, 58, 69, 69, 115, 123, 132, 132, 240, 271, 271, 277, 277, 310, 429, 460, 460, 462, 462, 539, 543], "ζ = 1/8*": [8, 8, 15, 57, 57, 70, 70, 110, 127, 132, 132, 240, 271, 271, 277, 277, 310, 429, 460, 460, 462, 462, 539, 543], "ζ = 1/4*": [16, 16, 28, 54, 54, 70, 70, 102, 131, 132, 132, 240, 271, 271, 278, 278, 311, 429, 460, 460, 462, 462, 539, 543], "ζ = 3/8*": [22, 22, 39, 52, 52, 71, 71, 95, 132, 132, 134, 240, 270, 270, 278, 278, 311, 429, 459, 459, 462, 462, 539, 543], "ζ = 1/2": [24, 24, 43, 50, 50, 71, 71, 91, 132, 132, 134, 240, 270, 270, 278, 278, 311, 429, 459, 459, 462, 462, 540, 543]}}, "density_of_states": {"bin_width_cm-1": 40, "percent_of_modes": [1, 14, 21, 4, 5, 6, 6, 6, 5, 5, 10, 5, 4, 7, 1]}, "mean_frequency_cm-1": 256, "mean_frequency_by_element_cm-1": {"Y": 176, "Bi": 113, "O": 390, "Br": 84}, "debye_temperature_of_the_mean_frequency_K": 491, "widest_gap_cm-1": 0, "zero_point_energy_meV_per_atom": 47.6, "vibrational_free_energy_meV_per_atom": {"50 K": 47, "100 K": 44, "200 K": 28, "298 K": 4, "600 K": -111, "1000 K": -320}, "vibrational_entropy_J_per_K_mol_atoms": {"50 K": 3.3, "100 K": 9.5, "200 K": 19.9, "298 K": 27.9, "600 K": 43.8, "1000 K": 56.2}, "isochoric_heat_capacity_J_per_K_mol_atoms": {"50 K": 6.2, "100 K": 11.7, "200 K": 18.3, "298 K": 21.3, "600 K": 23.9, "1000 K": 24.6}, "isochoric_specific_heat_at_298_K_J_per_g_K": 0.262, "mean_on_site_force_constant_N_per_m": {"Y": 186, "Bi": 216, "O": 155, "Br": 36}, "rms_displacement_along_one_axis_at_298_K_Å": {"Y": 0.077, "Bi": 0.075, "O": 0.085, "Br": 0.121}, "rms_displacement_along_one_axis_at_0_K_Å": {"Y": 0.036, "Bi": 0.03, "O": 0.056, "Br": 0.051}, "rms_displacement_by_axis_at_298_K_Å": {"Y": {"c": 0.088, "perpendicular to c": 0.07}, "Bi": {"c": 0.077, "perpendicular to c": 0.074}, "O": {"c": 0.095, "perpendicular to c": 0.079}, "Br": {"c": 0.129, "perpendicular to c": 0.117}}}, "ground_state": {"method": "r²SCAN", "program": "dft", "energy_above_hull_meV_per_atom": 0, "magnetic_order": "none"}, "notes_on_the_results": {"notes": ["The optical frequencies at Γ are without the shift of the longitudinal modes, which takes none above the highest.", "The zone's boundary is listed only where a wave doubles the cell. The softest mode there has 76% of its kinetic energy on Bi and 14% on Y, and moves the atoms mostly perpendicular to c.", "The spectrum has no gap wider than 6 cm⁻¹."]}, "run_times": {"this_property": ["r²SCAN single point, 9 runs (8 atoms, 256 k-points): 11 to 30 s each on 4 vCPUs (AMD EPYC), summing to 3.9 min.", "r²SCAN single point, 24 runs: from 10 s (16 atoms, 128 k-points) to 50 s (32 atoms, 64 k-points) on 16 vCPUs (AMD EPYC), summing to 9.1 min.", "r²SCAN DFPT permittivity and Born charges with their ground state (8 atoms, 100 k-points, further k-points of its own for the field's response): 23 s on 4 vCPUs (AMD EPYC).", "phonopy, phonon spectrum and thermal properties from given force constants (8 atoms): 2 s on 4 vCPUs (AMD EPYC).", "phonopy, phonon density of states from given force constants (8 atoms): 2 s on 4 vCPUs (AMD EPYC).", "phonopy, phonon dispersion from given force constants (8 atoms): 2 s on 4 vCPUs (AMD EPYC).", "Together these used 2.7 vCPU-hours."]}}